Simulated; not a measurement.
{"formula": "Rb2CO3", "space_group": "P2_1/c", "property": "Seebeck coefficient against doping and temperature", "of": {"carriers": "holes"}, "method": {"name": "Boltzmann equation at a constant relaxation time, on r²SCAN's bands with spin–orbit coupling", "program": "The DFT code and BoltzTraP2 26.3.1", "known_error": "In our only tests with gaps over 1 eV in r²SCAN, on three oxides and TiCoSb, whose gaps reach 2.2 eV, it fell short of all 14 measured coefficients, typically by a third. Our checks add no k-points between the lines that a note describes, so a value can occasionally be off by several times what they show, above all where many bands cross near an edge, as in a supercell."}, "notes": ["Each mass is that of one parabolic band with as many holes and the same conductivity or Seebeck coefficient.", "The values without an axis are for grains of all orientations side by side. In so low a symmetry the axes are the conductivity's principal ones, which are found anew at each doping and temperature.", "While one sign of carrier conducts, the coefficient depends on how the relaxation time changes with energy, and not on its length. The second set of values has scattering in proportion to the density of states, which in doped crystals missed measurements by more, nearly always falling short, and sometimes had the wrong sign.", "Doping only moves the Fermi level in the static crystal's bands, which is crude at 10²¹ per cm³. Phonon drag and polarons are left out, and whether the crystal can be so doped or so heated isn't calculated.", "The remaining notes are on the crystal's structure and ground state.", "The gap in r²SCAN is typically 20 to 30% too narrow, by our tests."], "caution": "Some of these results are doubtful; see the notes after them.", "values": {"net_doping_per_cm3": [1e+18, 1e+19, 1e+20, 1e+21], "seebeck_coefficient_microvolt_per_K": {"300 K": [779, 580, 382, 182], "600 K": [816, 618, 419, 218], "900 K": [829, 631, 432, 230]}, "seebeck_coefficient_with_scattering_by_density_of_states_microvolt_per_K": {"300 K": [763, 565, 366, 168], "600 K": [806, 608, 409, 209], "900 K": [822, 624, 425, 223]}, "seebeck_coefficient_by_axis_microvolt_per_K": {"best conducting": {"300 K": [785, 586, 388, 187], "600 K": [815, 616, 417, 215], "900 K": [826, 628, 429, 226]}, "second": {"300 K": [756, 557, 359, 157], "600 K": [808, 609, 411, 212], "900 K": [828, 629, 430, 230]}, "third": {"300 K": [838, 639, 441, 242], "600 K": [853, 655, 456, 253], "900 K": [852, 654, 455, 252]}}, "conductivity_over_relaxation_time_1e18_per_ohm_m_s": {"300 K": [0.0021, 0.021, 0.21, 1.9], "600 K": [0.0012, 0.012, 0.12, 1.1], "900 K": [0.00085, 0.0085, 0.085, 0.79]}, "conductivity_over_relaxation_time_by_axis_1e18_per_ohm_m_s": {"best conducting": {"300 K": [0.0039, 0.039, 0.39, 3.6], "600 K": [0.0024, 0.024, 0.24, 2.2], "900 K": [0.0016, 0.016, 0.16, 1.5]}, "second": {"300 K": [0.0019, 0.019, 0.19, 1.6], "600 K": [0.001, 0.01, 0.1, 0.91], "900 K": [0.00068, 0.0068, 0.067, 0.63]}, "third": {"300 K": [0.00037, 0.0037, 0.037, 0.38], "600 K": [0.00033, 0.0033, 0.033, 0.32], "900 K": [0.00026, 0.0026, 0.026, 0.25]}}, "fermi_level_below_the_valence_band_top_eV": {"300 K": [-0.19, -0.13, -0.07, -0.01], "600 K": [-0.42, -0.31, -0.19, -0.06], "900 K": [-0.67, -0.49, -0.31, -0.13]}, "conductivity_mass_in_electron_masses": {"300 K": [14, 14, 14, 15], "600 K": [23, 23, 23, 25], "900 K": [33, 33, 33, 36]}, "seebeck_mass_in_electron_masses": {"300 K": [9.1, 9.1, 9.0, 8.2], "600 K": [6.1, 6.1, 6.0, 5.6], "900 K": [4.5, 4.5, 4.4, 4.1]}, "highest_power_factor_over_relaxation_time_1e10_W_per_m_K2_s": {"300 K": 6.2, "600 K": 5.4, "900 K": 4.2}, "doping_at_that_power_factor_per_cm3": {"300 K": 9e+20, "600 K": 1e+21, "900 K": 1e+21}, "seebeck_coefficient_at_that_power_factor_microvolt_per_K": {"300 K": 192, "600 K": 218, "900 K": 230}, "gap_of_these_bands_eV": 4.16}, "structure": {"cell": {"a": 5.866, "b": 10.044, "c": 7.399, "beta": 98.32}, "sites": [["Rb", "4e", 0.2371, 0.2258, 0.474], ["Rb", "4e", 0.2596, 0.5824, 0.3102], ["C", "4e", 0.2521, 0.5823, 0.7401], ["O", "4e", 0.089, 0.6332, 0.8177], ["O", "4e", 0.2379, 0.0397, 0.1826], ["O", "4e", 0.4301, 0.6528, 0.7164]], "relaxed_in": "r²SCAN", "starting_structure": "a measured one from the Crystallography Open Database"}, "ground_state": {"method": "r²SCAN", "program": "dft", "energy_above_hull_meV_per_atom": 0, "magnetic_order": "none"}, "notes_on_the_results": {"notes": ["The holes are so heavy that they may hop rather than move in bands, which the calculation assumes.", "The bands have a gap of 4.16 eV, against a gap of 4.16 eV without spin–orbit coupling.", "Within 0.3 eV of their top, the valence bands have maxima at Γ (one valley) and at the zone-boundary point k = (0, 0, 0.5) (one valley). Here k is in the reciprocal axes of the conventional cell. Valleys with a barrier of under 15 meV between them count as one. Where two bands cross, the interpolation can make the crossing look like a valley.", "The sums count the calculated bands' states within 1.2 eV of the band edges, with BoltzTraP2's limit on the Fermi function's argument (fd._FD_XMAX) set to 60. For the second set, our script finds the mean squared velocity at each energy in bins of 0.005 meV, on up to eight randomly shifted k-meshes.", "BoltzTraP2 interpolated the bands from 312 k-points that symmetry leaves distinct, and misses further points near the edges by about 1 meV. The crystal's lattice planes lie up to 10.0 Å apart, so each k-point near a band edge was put on a line of 12 across the zone, at right angles to those planes. As a check, the sums were repeated with lines of half as many, and with a Fourier series that is smoother from one line to the next, each time with other random shifts. That changes the given tables of Seebeck coefficients and conductivities by 4% or less, with a coefficient's size taken as at least 86 μV/K and at most 500.", "The highest power factor is sought among the dopings of 10¹⁷ to 10²¹ per cm³ that give the coefficient the carriers' own sign, and leave the Fermi level within 0.5 eV of the gap. At 600 and 900 K it is still rising at one of those limits."]}, "run_times": {"this_property": ["r²SCAN+SOC single point with band energies, 3 runs (24 atoms, 24 k-points): from 19 s (bands at 42 k-points) to 85 s (bands at 79 k-points) on 16 vCPUs, summing to 2.5 min.", "r²SCAN+SOC single point with band energies (24 atoms, 24 k-points, bands at 193 k-points): 3.7 min on 16 vCPUs (Intel Xeon).", "BoltzTraP2, band interpolation and Boltzmann transport, 3 runs (24 atoms, 6 bands): from 9 s (312 irreducible k-points) to 10 s (223 irreducible k-points) on 4 vCPUs (AMD EPYC), summing to 29 s.", "BoltzTraP2, band interpolation and search for valleys (24 atoms, 6 bands, 125 irreducible k-points): 3 s on 4 vCPUs (AMD EPYC).", "Together these used 1.7 vCPU-hours."]}}